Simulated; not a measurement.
{"formula": "Ag2Ga2TeS3", "space_group": "C2", "property": "point defect", "of": {"defect": "Tm on Ag's site"}, "method": {"name": "r²SCAN supercell at one k-point, searched from several starting structures in PBEsol, corrected for its size, and set against HSE06's band edges, with the 4f electrons of Tm held in the core, as many as Tm³⁺ has", "program": "VASP 6.6.1, with our DFT code for the band edges and the permittivity, and pydefect 0.10.1 for the correction", "known_error": "This sort of defect wasn't checked systematically, but donors' levels deeper than 0.1 eV were 0.4 eV from measured ones on average, and anion vacancies' 0.6 eV; any level at which the 4f shell of Tm gains or loses an electron is missing, and so is any charge that needs one; formation energies were 0.5 eV off for Schottky and Frenkel pairs, nearly all in halides, and a like calculation of neutral oxygen vacancies was 0.8 eV off."}, "notes": ["Charges from +2 to 0 were calculated, in a supercell of 48 atoms whose images lie 10.7 Å apart. There, at one mean-value k-point, away from Γ, VASP relaxed eleven defect structures with PBEsol, and then, with r²SCAN, the best at each charge that the defect held. A relaxation stops, often at its first step in the second functional, once it is predicted to gain under 4 meV more in the first or 8 meV in the second, and that gain is counted. One that runs out of steps may have up to 50 meV left. The size correction (after Kumagai and Oba) uses a static permittivity of 9.7 to 10.4 by axis.", "Only the nearest neighbours are listed, so longer bonds may be left out.", "The remaining notes are on the crystal's structure and ground state.", "r²SCAN puts Cu's and Ag's filled d levels too high, so such a compound's gap is typically 0.6 to 1.1 eV too narrow, and can close."], "caution": "Some of these results are doubtful; see the notes after them.", "structure": {"cell": {"a": 12.124, "b": 5.797, "c": 6.044, "beta": 117.53}, "sites": [["Ag", "4c", 0.143, 0, 0.8735], ["Ga", "4c", 0.1292, 0.4557, 0.3928], ["Te", "2a", 0, 0.703, 0], ["S", "2b", 0, 0.2462, 0.5], ["S", "4c", 0.2492, 0.7123, 0.7033]], "relaxed_in": "r²SCAN", "starting_structure": "a calculated one, made by putting other elements into a structure from the Materials Project or the Crystallography Open Database and relaxing it with the learned potential PET-OMat"}, "values": {"host_band_gap_eV": 1.92, "stable_charges": [2, 0], "further_charges_may_be_stable": true, "transition_levels": [{"charges": "+2/0", "above_valence_band_eV": 1.45, "below_conduction_band_eV": 0.46}], "formation_energy_with_fermi_level_at_valence_band_top_eV": {"+2": -0.25, "+1": 1.41, "0": 2.65}, "formation_energy_with_fermi_level_in_mid_gap_eV": 1.66, "growth_for_these_energies": {"favours_the_defect": "most", "chemical_potentials_from_elements_at_0_K_eV": {"Tm": -4.55, "Ag": 0.0}, "in_equilibrium_with": ["the phases into which the crystal would decompose, in its place", "elemental Ag", "solid AgGaS₂ from the Materials Project", "solid GaS from the Materials Project", "solid Tm₅GaS₉ (structure by analogy)"]}, "capture_of_a_carrier": {"charge_before": 0, "captures": "hole", "zero_phonon_line_eV": 1.24, "relaxation_energy_eV": 0.59, "mean_phonon_energy_meV": 21, "huang_rhys_factor": 28.0, "classical_barrier_to_nonradiative_capture_eV": 0.18, "emission_peak_if_radiative_eV": 0.65, "emission_width_at_300_K_eV": 0.42}}, "ground_state": {"method": "r²SCAN", "program": "our DFT code", "energy_above_hull_meV_per_atom": 25, "magnetic_order": "none"}, "notes_on_the_results": {"notes": ["Aligned by the mean electrostatic potential, HSE06's valence-band top lies 0.41 eV below r²SCAN's, and its conduction-band bottom 0.19 eV above r²SCAN's, whose gap is 1.31 eV with the supercell's settings. These values leave out spin–orbit coupling, which narrows the ground state's gap by 0.02 eV. Unless it is said below, a deep level stays put while those edges move, so its depth changes by that edge's shift.", "The level (+2/0) takes more than one electron at once (negative U), and there the charge +1 lies 0.21 eV higher.", "At a charge of +2, it has 3 S at 2.62 Å and 2 Te at 3.04 to 3.45 Å, where Ag had 3 S at 2.55 to 2.59 Å and 1 Te at 2.79 Å, and lies 0.5 Å off the site. At a charge of 0, it has 3 S at 2.53 to 2.68 Å, 1 Ga at 2.85 Å and 2 Te at 3.14 to 3.41 Å, where Ag had 3 S at 2.55 to 2.59 Å and 1 Te at 2.79 Å, and lies 0.6 Å off the site, and one S atom has moved 0.8 Å off its site.", "The competing phases have Tm only as trivalent, so a real phase with another valence could raise the defect's least cost. These energies put the crystal 25 meV per atom above its competing phases of other formulas, which is within the functional's error, so it is taken as level with them, which narrows the chemical potentials' range or fixes them.", "At a charge of 0 the defect can capture a hole from the valence-band top, which frees 1.24 eV. The atoms then move, by 7.4 amu^½ Å in mass-weighted distance, and give 0.59 eV to phonons, so the emission peaks at 0.65 eV. Of that relaxation, 0.05 eV is the correction for the cell's size, mostly for the ions' polarisation beyond it. The motion and its forces are only those within the cell. By the forces that set off that motion, the phonons' mean energy is 21 meV, and so the Huang–Rhys factor is 28. That makes the band 0.26 eV wide at half its height in the cold, and 0.42 eV at 300 K. The two states' parabolas cross 0.18 eV up, which is the classical barrier to capture without light. Any error in HSE06's gap passes into these energies. This capture is at the level (+1/0), 1.24 eV above the valence-band top and 0.68 eV below the conduction-band bottom. That isn't among the levels above, since the state at a charge of +1 misses being stable by 0.21 eV where it comes nearest. In that state, with one unpaired electron and 72% of the atoms' spin on one Tm, one Ga and two S, it has 3 S at 2.58 to 2.64 Å, 1 Ga at 3.12 Å and 2 Te at 3.12 to 3.35 Å, where Ag had 3 S at 2.55 to 2.59 Å and 1 Te at 2.79 Å, and lies 0.6 Å off the site. Stiff modes rule the phonons' mean energy, so the Huang–Rhys factor is a lower bound. This isn't the light of a transition within Tm's own d or f shells, which wasn't calculated. In our tests in GaN, this method's emission peaks were 0.15 to 0.9 eV too low.", "The 4f electrons of Tm are held in the core, so any band edge, level or trapping that they would bring is left out. No run was made at a negative charge, since the search stops where PBEsol shows no level of the defect's own for more electrons, so such a state isn't ruled out.", "These further numbers aren't settled. At a charge of +1 the search for a trapped electron found one that is bound by 0.27 eV, but only 22% of it lies on its leading atom. The distortion that traps the electron costs 0.94 eV, so that its light would peak at 0.70 eV.", "With the Fermi level less than 0.13 eV above the valence-band top its energy is below zero, so it would form until it had pushed the Fermi level back."]}, "run_times": {"this_property": ["Our DFT code, r²SCAN single point (8 atoms, 60 k-points): 7 s on 4 vCPUs (Intel Xeon).", "Our DFT code, HSE06 single point with band energies (8 atoms, 75 k-points, bands at 3 k-points): 1.9 min on 16 vCPUs (Intel Xeon).", "Our DFT code, r²SCAN single point with band energies (8 atoms, 5×5×5 k-mesh, bands at 4 k-points): 16 s on 4 vCPUs (Intel Xeon).", "Our DFT code, r²SCAN DFPT Γ-point phonons, permittivity and Born charges with their ground state (8 atoms, 120 k-points, 8×8×8 k-mesh for the density and further k-points of its own for the field's response): 99 s on 16 vCPUs (AMD EPYC).", "pydefect, finite-size charge corrections, 17 runs: 2 to 4 s each on 4 vCPUs (AMD EPYC), summing to 48 s.", "Its runs, timed or not, include those on the perfect crystal, and any on an element, but not those behind its hull of competing phases."]}}